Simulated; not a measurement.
{"material": "CuAu(101) on MoN(10−10) (δ-MoN structure)", "family": "metal films on conducting carbides and nitrides", "design": {"metal": "CuAu(101)", "substrate": "MoN(10-10)"}, "interface": "CuAu(101) on MoN(10−10) (δ-MoN structure)", "metal_structure": "L1₀", "model": "A clean film on a clean face, at 0 K. It is strained to a common cell with at least six of its atoms to a layer, and never to a smaller one or a multiple of that, even where the two lattices match, so it usually meets the face at many different sites. The work of adhesion is the work to part them, or twice the metal's surface energy if that is less. The contact angle follows from it by the Young–Dupré equation.", "method": "r²SCAN+rVV10 with PAW at 450 eV, in the DFT code. The learned potential PET-MAD searched for the face's reconstruction and the film's placing, and DFT relaxed the lowest that it found, with the ceramic's lower half held and the film's outer layers rigid. There is no dipole correction. Each material's crystal and surface energy, and an insulator's band edges, were calculated once beforehand, and aren't among this design's timed runs.", "check_against_measurements": {"summary": "The work of adhesion was compared with published wetting, mostly read at second hand (Samsonov 1980, Xiao 1996, Nicholas 1998, Frage 2002, and others). Nearly all is of liquid drops, whose works were divided by 0.78, the median ratio of the liquids' measured tensions to the calculated surface energies. Only six pairs on these crystals were scored, too few for a verdict. Changes between Ag, Cu, Co and Ni on TiN were 0.89 J/m² off, against 1.68 for predicting none. The one change of substrate was 2.7 J/m² off, against a single doubtful angle for Co on ZrN, so the least change is supported only for a change of metal. On TiN and TiC, Ag, Cu, Co and Sn came out 0.5 to 1.2 J/m² too high. Pairs that reacted in the laboratory or were disputed were left out, though some are allowed here, such as Co on TiC. The angle was not scored, and the height is unchecked. Those six are all on the rock salt structure. Two that were found later, Cu on Mo₂C and Ag on Ti₂SnC, were missed by 0.1 and 0.2 J/m². The second was calculated to wet fully, so its value is just twice silver's surface energy. The other structures are unchecked, as are films of Sb, Bi and compounds.", "properties": {"work of adhesion": {"bar": "missed, with an error in a change of 1.30 J/m² where at most 0.45 was allowed, on 4 independent changes where 8 were needed", "least_change_taken_as_resolved": "1.5 J/m²"}}}, "known_limit": "The work to part is the strained film's, while the metal's surface energy is the unstrained one. The contact angle, the cap on the work of adhesion and any interface energy therefore mix the two, and may be biased where the strain changes the film's area by over 5%, as it does in this cell. The size of that bias wasn't calculated.", "warnings": ["The film is perfectly ordered, and none of its elements is let gather at a face. Its contact angle is only formal."], "caution": "Some of these results are doubtful; see the notes after them.", "work_of_adhesion_J_per_m2": 1.9, "work_to_part_J_per_m2": 1.9, "work_to_part_before_sides_relax_J_per_m2": 2.24, "work_to_part_by_PET_MAD_J_per_m2": 1.31, "given_back_as_sides_relax_J_per_m2": {"film": 0.23, "ceramic": 0.1}, "contact_angle_degrees": 69, "metal_surface_energy_J_per_m2": 1.41, "ceramic_surface_energy_mean_of_both_faces_J_per_m2": 2.47, "first_layer_above_highest_ceramic_atom_angstrom": 1.87, "first_layer_to_nearest_ceramic_atom": {"Au–N": {"least_angstrom": 2.19, "mean_angstrom": 2.64, "film_atoms": 7, "film_atoms_near_the_least": 3, "near_means_within_angstrom": 0.35}, "Au–Mo": {"least_angstrom": 2.89, "mean_angstrom": 3.02, "film_atoms": 7, "film_atoms_near_the_least": 7, "near_means_within_angstrom": 0.35}, "Cu–N": {"least_angstrom": 1.92, "mean_angstrom": 2.1, "film_atoms": 7, "film_atoms_near_the_least": 6, "near_means_within_angstrom": 0.35}, "Cu–Mo": {"least_angstrom": 2.8, "mean_angstrom": 2.94, "film_atoms": 7, "film_atoms_near_the_least": 7, "near_means_within_angstrom": 0.35}}, "in_the_top_angstrom_of_a_cell_of_the_bare_face": "3 N and 4 Mo", "area_angstrom2": 96.7, "film_principal_strains": [0.0518, 0.0172], "angle_as_laid_between_film_shortest_in_plane_bond_and_face_shortest_repeat_degrees": 0.0, "k_mesh": [5, 2, 1], "crystals": ["MoN is indexed in P63mc, with a = 5.723 Å, c = 5.630 Å, as DFT relaxed it. It started from the Crystallography Open Database's entry 1532798, which PET-MAD relaxed first.", "CuAu is indexed in P4/mmm, with a = 2.845 Å, c = 3.533 Å, as DFT relaxed it. It started from the Crystallography Open Database's entry 9004223, which PET-MAD relaxed first."], "structure_relaxed_by_PET_MAD": {"cell_angstrom": [[0.0, 5.63, 0.0], [-17.17, 0.0, 0.0], [0.0, 0.0, 28.26]], "elements": ["N", "N", "N", "N", "N", "N", "Mo", "Mo", "Mo", "Mo", "Mo", "Mo", "Mo", "Mo", "Mo", "Mo", "Mo", "Mo", "N", "N", "N", "N", "N", "N", "N", "N", "N", "N", "N", "N", "Mo", "Mo", "Mo", "Mo", "Mo", "Mo", "Mo", "Mo", "Mo", "Mo", "Mo", "Mo", "N", "N", "N", "N", "N", "N", "N", "N", "N", "N", "N", "N", "Mo", "Mo", "Mo", "Mo", "Mo", "Mo", "Mo", "Mo", "Mo", "Mo", "Mo", "Mo", "N", "N", "N", "N", "N", "N", "N", "N", "N", "N", "N", "N", "Mo", "Mo", "Mo", "Mo", "Mo", "Mo", "Mo", "Mo", "Mo", "Mo", "Mo", "Mo", "N", "N", "N", "N", "N", "N", "Cu", "Cu", "Cu", "Cu", "Cu", "Cu", "Cu", "Au", "Au", "Au", "Au", "Au", "Au", "Au", "Cu", "Cu", "Cu", "Cu", "Cu", "Cu", "Cu", "Au", "Au", "Au", "Au", "Au", "Au", "Au", "Cu", "Cu", "Cu", "Cu", "Cu", "Cu", "Cu", "Au", "Au", "Au", "Au", "Au", "Au", "Au", "Cu", "Cu", "Cu", "Cu", "Cu", "Cu", "Cu", "Au", "Au", "Au", "Au", "Au", "Au", "Au"], "positions_angstrom": [[-4.288, 4.186, 5.59], [-10.011, 4.186, 5.59], [-15.734, 4.186, 5.59], [-1.424, 4.196, 5.5], [-7.148, 4.196, 5.5], [-12.871, 4.196, 5.5], [-2.812, 2.825, 6.243], [-8.536, 2.825, 6.243], [-14.259, 2.825, 6.243], [-0.028, 5.572, 6.238], [-5.752, 5.572, 6.238], [-11.475, 5.572, 6.238], [-0.038, 2.823, 6.262], [-5.762, 2.823, 6.262], [-11.485, 2.823, 6.262], [-2.816, 5.578, 6.24], [-8.539, 5.578, 6.24], [-14.262, 5.578, 6.24], [-1.422, 1.383, 5.604], [-7.145, 1.383, 5.604], [-12.868, 1.383, 5.604], [-4.288, 1.391, 6.772], [-10.011, 1.391, 6.772], [-15.735, 1.391, 6.772], [-0.004, 4.248, 7.83], [-5.728, 4.248, 7.83], [-11.451, 4.248, 7.83], [-2.849, 4.162, 7.829], [-8.572, 4.162, 7.829], [-14.296, 4.162, 7.829], [-4.236, 0.009, 8.526], [-9.959, 0.009, 8.526], [-15.682, 0.009, 8.526], [-1.493, 0.021, 8.553], [-7.216, 0.021, 8.553], [-12.94, 0.021, 8.553], [-4.334, 2.782, 8.55], [-10.057, 2.782, 8.55], [-15.781, 2.782, 8.55], [-1.375, 2.792, 8.59], [-7.099, 2.792, 8.59], [-12.822, 2.792, 8.59], [0.0, 1.276, 9.42], [-5.723, 1.276, 9.42], [-11.447, 1.276, 9.42], [-2.862, 1.454, 9.421], [-8.585, 1.454, 9.421], [-14.309, 1.454, 9.421], [-1.426, 4.178, 10.288], [-7.152, 4.179, 10.283], [-12.87, 4.174, 10.278], [-4.298, 4.256, 10.262], [-10.016, 4.255, 10.253], [-15.74, 4.249, 10.258], [-17.086, 2.802, 11.113], [-5.648, 2.812, 11.119], [-11.367, 2.801, 11.093], [-2.799, 5.609, 11.179], [-8.523, 5.616, 11.162], [-14.24, 5.602, 11.16], [-2.939, 2.828, 11.193], [-8.662, 2.822, 11.177], [-14.372, 2.819, 11.185], [-5.795, 5.576, 11.15], [-11.502, 5.568, 11.133], [-0.066, 5.567, 11.15], [-4.308, 1.351, 11.903], [-10.033, 1.352, 11.91], [-15.743, 1.354, 11.905], [-1.415, 1.446, 11.902], [-7.148, 1.454, 11.91], [-12.855, 1.44, 11.895], [-2.856, 4.232, 12.81], [-8.588, 4.231, 12.74], [-14.293, 4.221, 12.783], [0.04, 4.191, 14.17], [-5.789, 4.231, 14.157], [-11.456, 4.194, 14.093], [-1.378, 0.005, 13.504], [-7.151, 0.015, 13.505], [-12.815, -0.018, 13.47], [-4.364, -0.02, 13.51], [-10.055, -0.016, 13.517], [-15.789, -0.032, 13.488], [-1.412, 2.795, 13.516], [-7.178, 2.803, 13.541], [-12.883, 2.764, 13.523], [-4.315, 2.8, 13.52], [-10.011, 2.796, 13.513], [-15.712, 2.762, 13.535], [-2.886, 1.37, 14.15], [-8.615, 1.378, 14.188], [-14.276, 1.273, 14.161], [0.011, 1.41, 14.215], [-5.747, 1.418, 14.215], [-11.442, 1.429, 14.256], [-8.868, 1.208, 16.159], [-23.424, 4.654, 16.067], [-11.484, 7.478, 16.15], [-16.365, 4.33, 16.034], [-13.968, 6.183, 16.062], [-18.723, 2.725, 16.296], [-20.854, 6.831, 16.022], [-11.456, 4.672, 16.332], [-8.767, 4.114, 15.827], [-13.96, 3.401, 16.118], [-18.669, 5.423, 16.449], [-16.374, 7.168, 16.391], [-20.965, 3.939, 16.148], [-23.43, 1.893, 16.415], [-9.852, 5.343, 18.278], [-24.772, 6.798, 18.425], [-12.46, 3.58, 18.412], [-17.31, 6.118, 18.522], [-14.806, 7.713, 18.369], [-19.827, 4.417, 18.488], [-22.164, 2.901, 18.404], [-9.947, 2.448, 18.258], [-24.621, 3.976, 18.345], [-12.4, 6.41, 18.349], [-17.27, 3.297, 18.401], [-14.878, 4.91, 18.293], [-19.777, 7.23, 18.411], [-22.208, 5.642, 18.274], [-8.43, 2.794, 20.544], [-23.147, 4.403, 20.544], [-10.882, 6.816, 20.544], [-15.788, 3.598, 20.544], [-13.335, 5.207, 20.544], [-18.241, 7.62, 20.544], [-20.694, 6.011, 20.544], [-10.882, 4.0, 20.544], [-8.43, 5.609, 20.544], [-13.335, 2.392, 20.544], [-18.241, 4.805, 20.544], [-15.788, 6.413, 20.544], [-20.694, 3.196, 20.544], [-23.147, 7.218, 20.544], [-9.395, 4.376, 22.76], [-24.112, 5.985, 22.76], [-11.848, 2.768, 22.76], [-16.753, 5.181, 22.76], [-14.3, 6.789, 22.76], [-19.206, 3.572, 22.76], [-21.659, 7.593, 22.76], [-9.395, 7.191, 22.76], [-24.112, 3.17, 22.76], [-11.848, 5.583, 22.76], [-16.753, 2.366, 22.76], [-14.3, 3.974, 22.76], [-19.206, 6.387, 22.76], [-21.659, 4.778, 22.76]]}, "structure_relaxed_by_DFT": {"cell_angstrom": [[0.0, 5.63, 0.0], [-17.17, 0.0, 0.0], [0.0, 0.0, 28.26]], "elements": ["N", "N", "N", "N", "N", "N", "Mo", "Mo", "Mo", "Mo", "Mo", "Mo", "Mo", "Mo", "Mo", "Mo", "Mo", "Mo", "N", "N", "N", "N", "N", "N", "N", "N", "N", "N", "N", "N", "Mo", "Mo", "Mo", "Mo", "Mo", "Mo", "Mo", "Mo", "Mo", "Mo", "Mo", "Mo", "N", "N", "N", "N", "N", "N", "N", "N", "N", "N", "N", "N", "Mo", "Mo", "Mo", "Mo", "Mo", "Mo", "Mo", "Mo", "Mo", "Mo", "Mo", "Mo", "N", "N", "N", "N", "N", "N", "N", "N", "N", "N", "N", "N", "Mo", "Mo", "Mo", "Mo", "Mo", "Mo", "Mo", "Mo", "Mo", "Mo", "Mo", "Mo", "N", "N", "N", "N", "N", "N", "Cu", "Cu", "Cu", "Cu", "Cu", "Cu", "Cu", "Au", "Au", "Au", "Au", "Au", "Au", "Au", "Cu", "Cu", "Cu", "Cu", "Cu", "Cu", "Cu", "Au", "Au", "Au", "Au", "Au", "Au", "Au", "Cu", "Cu", "Cu", "Cu", "Cu", "Cu", "Cu", "Au", "Au", "Au", "Au", "Au", "Au", "Au", "Cu", "Cu", "Cu", "Cu", "Cu", "Cu", "Cu", "Au", "Au", "Au", "Au", "Au", "Au", "Au"], "positions_angstrom": [[-4.288, 4.186, 5.59], [-10.011, 4.186, 5.59], [-15.734, 4.186, 5.59], [-1.424, 4.196, 5.5], [-7.148, 4.196, 5.5], [-12.871, 4.196, 5.5], [-2.812, 2.825, 6.243], [-8.536, 2.825, 6.243], [-14.259, 2.825, 6.243], [-0.028, 5.572, 6.238], [-5.752, 5.572, 6.238], [-11.475, 5.572, 6.238], [-0.038, 2.823, 6.262], [-5.762, 2.823, 6.262], [-11.485, 2.823, 6.262], [-2.816, 5.578, 6.24], [-8.539, 5.578, 6.24], [-14.262, 5.578, 6.24], [-1.422, 1.383, 5.604], [-7.145, 1.383, 5.604], [-12.868, 1.383, 5.604], [-4.288, 1.391, 6.772], [-10.011, 1.391, 6.772], [-15.735, 1.391, 6.772], [-0.004, 4.248, 7.83], [-5.728, 4.248, 7.83], [-11.451, 4.248, 7.83], [-2.849, 4.162, 7.829], [-8.572, 4.162, 7.829], [-14.296, 4.162, 7.829], [-4.236, 0.009, 8.526], [-9.959, 0.009, 8.526], [-15.682, 0.009, 8.526], [-1.493, 0.021, 8.553], [-7.216, 0.021, 8.553], [-12.94, 0.021, 8.553], [-4.334, 2.782, 8.55], [-10.057, 2.782, 8.55], [-15.781, 2.782, 8.55], [-1.375, 2.792, 8.59], [-7.099, 2.792, 8.59], [-12.822, 2.792, 8.59], [0.0, 1.276, 9.42], [-5.723, 1.276, 9.42], [-11.447, 1.276, 9.42], [-2.862, 1.454, 9.421], [-8.585, 1.454, 9.421], [-14.309, 1.454, 9.421], [-1.432, 4.206, 10.275], [-7.154, 4.206, 10.271], [-12.872, 4.202, 10.267], [-4.289, 4.232, 10.238], [-10.009, 4.227, 10.227], [-15.737, 4.225, 10.232], [-17.124, 2.791, 11.083], [-5.695, 2.801, 11.082], [-11.411, 2.791, 11.062], [-2.845, 5.604, 11.163], [-8.574, 5.61, 11.142], [-14.285, 5.592, 11.135], [-2.895, 2.819, 11.15], [-8.615, 2.816, 11.14], [-14.33, 2.809, 11.143], [-5.748, 5.576, 11.126], [-11.453, 5.573, 11.102], [-0.034, 5.569, 11.12], [-4.308, 1.382, 11.864], [-10.027, 1.383, 11.87], [-15.74, 1.38, 11.865], [-1.42, 1.408, 11.875], [-7.152, 1.42, 11.865], [-12.86, 1.405, 11.847], [-2.86, 4.228, 12.812], [-8.6, 4.228, 12.726], [-14.292, 4.217, 12.771], [0.058, 4.209, 14.056], [-5.806, 4.248, 14.04], [-11.464, 4.219, 13.941], [-1.406, 0.009, 13.461], [-7.174, 0.02, 13.436], [-12.846, -0.003, 13.4], [-4.33, -0.001, 13.455], [-10.025, 0.003, 13.453], [-15.753, -0.018, 13.411], [-1.401, 2.809, 13.431], [-7.182, 2.801, 13.457], [-12.878, 2.758, 13.438], [-4.332, 2.823, 13.441], [-10.018, 2.794, 13.452], [-15.719, 2.775, 13.47], [-2.889, 1.424, 14.117], [-8.615, 1.394, 14.162], [-14.273, 1.291, 14.131], [0.017, 1.41, 14.187], [-5.748, 1.422, 14.195], [-11.447, 1.435, 14.223], [-8.878, 1.159, 16.096], [-23.528, 4.49, 15.94], [-11.506, 7.506, 16.092], [-16.366, 4.334, 15.929], [-14.021, 6.157, 15.983], [-18.77, 2.818, 16.222], [-20.787, 6.929, 15.947], [-11.549, 4.694, 16.186], [-8.89, 4.063, 15.851], [-13.969, 3.324, 16.057], [-18.67, 5.441, 16.344], [-16.436, 7.189, 16.272], [-21.018, 4.042, 16.039], [-23.402, 1.782, 16.299], [-9.874, 5.34, 18.161], [-24.782, 6.799, 18.317], [-12.468, 3.564, 18.299], [-17.315, 6.113, 18.407], [-14.844, 7.689, 18.264], [-19.85, 4.406, 18.367], [-22.158, 2.887, 18.263], [-9.965, 2.424, 18.163], [-24.61, 3.937, 18.247], [-12.422, 6.385, 18.238], [-17.28, 3.285, 18.288], [-14.897, 4.888, 18.178], [-19.77, 7.205, 18.31], [-22.236, 5.622, 18.156], [-8.425, 2.745, 20.4], [-23.142, 4.354, 20.4], [-10.878, 6.766, 20.4], [-15.783, 3.549, 20.4], [-13.33, 5.158, 20.4], [-18.236, 7.571, 20.4], [-20.689, 5.962, 20.4], [-10.878, 3.951, 20.4], [-8.425, 5.56, 20.4], [-13.33, 2.343, 20.4], [-18.236, 4.756, 20.4], [-15.783, 6.364, 20.4], [-20.689, 3.147, 20.4], [-23.142, 7.168, 20.4], [-9.39, 4.327, 22.616], [-24.107, 5.936, 22.616], [-11.842, 2.719, 22.616], [-16.748, 5.131, 22.616], [-14.295, 6.74, 22.616], [-19.201, 3.523, 22.616], [-21.654, 7.544, 22.616], [-9.39, 7.142, 22.616], [-24.107, 3.121, 22.616], [-11.843, 5.534, 22.616], [-16.748, 2.316, 22.616], [-14.296, 3.925, 22.616], [-19.201, 6.338, 22.616], [-21.654, 4.729, 22.616]]}, "notes_on_the_results": {"warnings": ["The first layer's atoms have moved sideways against one another by 0.9 Å in rms, so that layer has turned or rearranged under the rest of the film, and the results are for that structure. In PET-MAD this placing takes 1.31 J/m² to part, against a median of 1.29 for all 16."]}, "run_times": ["search of a film's placings with PET-MAD (152 atoms): 240 s on 16 vCPUs (AMD EPYC).", "r²SCAN+rVV10 relaxation of a slab, 5 runs (56 to 152 atoms): 148 to 946 s each on 16 vCPUs (AMD EPYC, Intel Xeon)."]}